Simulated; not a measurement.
{"formula": "NaCa3MgFeSi4O14", "space_group": "P1", "property": "electric field gradients and quadrupole couplings", "method": {"name": "r²SCAN+U (U = 2.5 eV on Fe)", "program": "dft", "known_error": "In our tests on 74 crystals, none a known magnet or with a U, 83 quadrupole couplings lay typically 10% from the measured ones, but small ones can be far off, and in four salts with nearly degenerate d orbitals Fe's Mössbauer splittings were mostly 1.6 to 3 times too large."}, "notes": ["The gradients are for atoms at rest. Vzz is the tensor's principal value of largest size. A coupling is the size of eQVzz/h, for the isotope's tabulated quadrupole moment Q (Stone, IAEA, INDC(NDS)-0833, 2021). A site's number counts its element's sites in the structure's order.", "The gradients are those of the magnetic state, whose order, uneven filling of the orbitals or slight distortion can give a site a gradient or an asymmetry that the structure's symmetry forbids. Where it makes a site's atoms differ, the largest is given. An NQR line leaves out the hyperfine field of that order, which would split it.", "The remaining notes are on the crystal's structure and ground state.", "In our tests on oxides, the gap in r²SCAN with a U missed measured ones by 0.5 eV on average, and was about as often too wide as too narrow.", "r²SCAN+U can choose the wrong magnetic order, or give one to a crystal that really has none."], "caution": "Some of these results are doubtful; see the notes after them.", "values": {"sites": {"Na": {"Vzz_1e21_V_per_m2": -1.05, "asymmetry": 0.17, "Vzz_axis": "towards a neighbouring O", "isotope": "23Na", "quadrupole_coupling_size_MHz": 2.65, "highest_NQR_line_MHz": 1.33}, "Ca1": {"Vzz_1e21_V_per_m2": -1.85, "asymmetry": 0.97, "isotope": "43Ca", "quadrupole_coupling_size_MHz": 1.83, "highest_NQR_line_MHz": 0.352}, "Ca2": {"Vzz_1e21_V_per_m2": -2.95, "asymmetry": 0.41, "isotope": "43Ca", "quadrupole_coupling_size_MHz": 2.91, "highest_NQR_line_MHz": 0.612}, "Ca3": {"Vzz_1e21_V_per_m2": -2.24, "asymmetry": 0.12, "isotope": "43Ca", "quadrupole_coupling_size_MHz": 2.21, "highest_NQR_line_MHz": 0.472}, "Mg": {"Vzz_1e21_V_per_m2": -0.76, "asymmetry": 0.88, "isotope": "25Mg", "quadrupole_coupling_size_MHz": 3.68, "highest_NQR_line_MHz": 0.991}, "Fe": {"Vzz_1e21_V_per_m2": 4.5, "asymmetry": 0.2}, "Si1": {"Vzz_1e21_V_per_m2": -3.92, "asymmetry": 0.76}, "Si2": {"Vzz_1e21_V_per_m2": 4.05, "asymmetry": 0.82}, "Si3": {"Vzz_1e21_V_per_m2": -3.85, "asymmetry": 0.64}, "Si4": {"Vzz_1e21_V_per_m2": -3.35, "asymmetry": 0.61}, "O1": {"Vzz_1e21_V_per_m2": 3.38, "asymmetry": 0.35, "isotope": "17O", "quadrupole_coupling_size_MHz": 2.1, "highest_NQR_line_MHz": 0.614}, "O2": {"Vzz_1e21_V_per_m2": 3.55, "asymmetry": 0.35, "isotope": "17O", "quadrupole_coupling_size_MHz": 2.2, "highest_NQR_line_MHz": 0.643}, "O3": {"Vzz_1e21_V_per_m2": 4.05, "asymmetry": 0.28, "isotope": "17O", "quadrupole_coupling_size_MHz": 2.51, "highest_NQR_line_MHz": 0.74}, "O4": {"Vzz_1e21_V_per_m2": 3.51, "asymmetry": 0.6, "isotope": "17O", "quadrupole_coupling_size_MHz": 2.18, "highest_NQR_line_MHz": 0.615}, "O5": {"Vzz_1e21_V_per_m2": 4.11, "asymmetry": 0.26, "isotope": "17O", "quadrupole_coupling_size_MHz": 2.54, "highest_NQR_line_MHz": 0.753}, "O6": {"Vzz_1e21_V_per_m2": 4.59, "asymmetry": 0.48, "isotope": "17O", "quadrupole_coupling_size_MHz": 2.84, "highest_NQR_line_MHz": 0.819}, "O7": {"Vzz_1e21_V_per_m2": 6.2, "asymmetry": 0.32, "isotope": "17O", "quadrupole_coupling_size_MHz": 3.84, "highest_NQR_line_MHz": 1.13}, "O8": {"Vzz_1e21_V_per_m2": 6.78, "asymmetry": 0.24, "isotope": "17O", "quadrupole_coupling_size_MHz": 4.19, "highest_NQR_line_MHz": 1.24}, "O9": {"Vzz_1e21_V_per_m2": 4.26, "asymmetry": 0.63, "isotope": "17O", "quadrupole_coupling_size_MHz": 2.64, "highest_NQR_line_MHz": 0.741}, "O10": {"Vzz_1e21_V_per_m2": 3.99, "asymmetry": 0.29, "isotope": "17O", "quadrupole_coupling_size_MHz": 2.47, "highest_NQR_line_MHz": 0.728}, "O11": {"Vzz_1e21_V_per_m2": 4.21, "asymmetry": 0.33, "isotope": "17O", "quadrupole_coupling_size_MHz": 2.61, "highest_NQR_line_MHz": 0.766}, "O12": {"Vzz_1e21_V_per_m2": 3.89, "asymmetry": 0.22, "isotope": "17O", "quadrupole_coupling_size_MHz": 2.41, "highest_NQR_line_MHz": 0.715}, "O13": {"Vzz_1e21_V_per_m2": 3.57, "asymmetry": 0.34, "isotope": "17O", "quadrupole_coupling_size_MHz": 2.21, "highest_NQR_line_MHz": 0.649}, "O14": {"Vzz_1e21_V_per_m2": 3.71, "asymmetry": 0.31, "isotope": "17O", "quadrupole_coupling_size_MHz": 2.29, "highest_NQR_line_MHz": 0.676}}}, "structure": {"cell": {"a": 5.038, "b": 7.773, "c": 7.861, "alpha": 89.63, "beta": 87.92, "gamma": 89.58}, "sites": [["Na", "1a", 0.0029, -0.0083, -0.0006], ["Ca", "1a", 0.0026, 0.3395, 0.3197], ["Ca", "1a", 0.9762, 0.8305, 0.4919], ["Ca", "1a", 1.0115, 0.5249, 0.8525], ["Mg", "1a", 0.4945, 0.6722, 0.1684], ["Fe", "1a", 0.5057, 0.1903, 0.6686], ["Si", "1a", 0.4236, 0.5406, 0.5206], ["Si", "1a", 0.4494, 0.8153, 0.803], ["Si", "1a", 0.5515, 0.0387, 0.3097], ["Si", "1a", 0.5678, 0.3221, 0.0306], ["O", "1a", 0.2362, 0.0476, 0.333], ["O", "1a", 0.2529, 0.3415, 0.0369], ["O", "1a", 0.264, 0.5894, 0.3518], ["O", "1a", 0.2747, 0.3674, 0.5987], ["O", "1a", 0.3012, 0.7459, 0.9749], ["O", "1a", 0.3219, 1.004, 0.7611], ["O", "1a", 0.3155, 0.6917, 0.6551], ["O", "1a", 0.6718, 0.1646, 0.1547], ["O", "1a", 0.7054, 0.2843, 0.8419], ["O", "1a", 0.6868, 0.8542, 0.2715], ["O", "1a", 0.707, 0.1114, 0.4774], ["O", "1a", 0.73, 0.4874, 0.0969], ["O", "1a", 0.7383, 0.5281, 0.5051], ["O", "1a", 0.7663, 0.801, 0.787]], "relaxed_in": "r²SCAN+U (U = 2.5 eV on Fe)", "starting_structure": "a calculated one from the Materials Project"}, "ground_state": {"method": "r²SCAN+U", "program": "dft", "energy_above_hull_meV_per_atom": 31, "magnetic_order": "ferromagnetic", "kind_of_order_is_decided_in_this_method": false}, "notes_on_the_results": {"notes": ["Where the asymmetry is near 1, Vzz's sign and axis say little.", "The remaining notes are on the crystal's structure and ground state.", "The magnetic order is undecided, since the lowest states are too close to rank with confidence.", "The gap depends on the order: in r²SCAN+U and on the same k-points, another state, with opposed spins and no net moment, has a gap that is 0.07 eV wider."]}, "run_times": {"this_property": ["r²SCAN+U single point with electric field gradients (24 atoms, 128 k-points, spin-polarised): 38 s on 16 vCPUs (AMD EPYC)."]}}